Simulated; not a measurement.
{"formula": "Sc5Co2", "space_group": "C2/c", "property": "plasma frequency and Fermi velocity", "method": {"name": "r²SCAN", "program": "The DFT code and BoltzTraP2 26.3.1", "known_error": "In our tests on 28 metals, its plasma frequencies missed the measured ones by 13% in the median and were mostly too high, most of all in the magnets Fe and FeSn, at 1.7 and 2.6 times the measured."}, "notes": ["BoltzTraP2 interpolated the bands from 4537 irreducible k-points. The sums over the Fermi surface are at 300 K, without spin–orbit coupling. The plasma frequency is Drude's, unscreened. All electrons are taken to have one mean free path λ, which isn't calculated. Correlations that make electrons heavier are left out.", "The remaining notes are on the crystal's structure and ground state.", "r²SCAN puts the magnetic metals Cr, Fe and Co too low in energy beside many of their compounds, so one that has been made can seem unstable, most of all where that element is among its competing phases."], "values": {"plasma_frequency_eV": 1.56, "rms_fermi_velocity_1e5_m_per_s": 1.26, "resistivity_times_mean_free_path_1e-16_ohm_m2": 28.9, "lowest_plasma_frequency_eV": 1.43, "highest_plasma_frequency_eV": 1.73, "resistivity_times_mean_free_path_along_best_axis_1e-16_ohm_m2": 23.6, "resistivity_times_mean_free_path_along_worst_axis_1e-16_ohm_m2": 34.0}, "structure": {"cell": {"a": 14.677, "b": 5.906, "c": 6.383, "beta": 96.29}, "sites": [["Sc", "4e", 0, 0.0719, 0.25], ["Sc", "8f", 0.0933, 0.3824, 0.913], ["Sc", "8f", 0.2182, 0.0659, 0.3166], ["Co", "8f", 0.1112, 0.2187, 0.5699]], "relaxed_in": "r²SCAN", "starting_structure": "a calculated one from the Alexandria database"}, "ground_state": {"method": "r²SCAN", "program": "dft", "energy_above_hull_meV_per_atom": 38, "magnetic_order": "none"}, "notes_on_the_results": {"notes": ["The plasma frequency is 1.73 eV at 9° from the normal to the ab plane, 1.50 at 9° from a and 1.43 along b, with a root mean square of 1.56. On their own k-mesh, these sums have 1.15 states per eV and atom at the Fermi level.", "The resistivity times λ is 23.6 × 10⁻¹⁶ Ω m² at 5° from the normal to the ab plane, 31.2 at 5° from a and 34.0 along b, with a harmonic mean of 28.9."]}, "run_times": {"this_property": ["r²SCAN single point with band energies, 14 runs (14 atoms, 162 k-points): from 17 s (bands at 82 k-points) to 51 s (bands at 908 k-points) on 16 vCPUs, summing to 8.4 min.", "BoltzTraP2, band interpolation and Boltzmann transport, 4 runs (14 atoms, 10 bands): from 3 s (82 irreducible k-points) to 13 s (1,652 irreducible k-points) on 4 vCPUs (Intel Xeon), summing to 23 s.", "BoltzTraP2, band interpolation and Boltzmann transport (14 atoms, 10 bands, 4,537 irreducible k-points): 59 s on 32 vCPUs (AMD EPYC).", "Together these used 2.8 vCPU-hours."]}}